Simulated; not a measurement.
{"formula": "NaScSiO4", "space_group": "Pnma", "property": "band gap", "method": {"name": "HSE06, without phonons or spin–orbit coupling, but for the values that name the coupling", "program": "dft"}, "notes": ["Coordinates of k are in the reciprocal axes of the conventional cell."], "structure": {"cell": {"a": 10.638, "b": 6.127, "c": 5.011}, "sites": [["Na", "4a", 0, 0, 0], ["Sc", "4c", 0.2221, 0.25, 0.4946], ["Si", "4c", 0.3969, 0.25, 0.052], ["O", "4c", 0.0422, 0.25, 0.3479], ["O", "4c", 0.3826, 0.25, 0.733], ["O", "8d", 0.1773, 0.5454, 0.7002]], "relaxed_in": "r²SCAN", "starting_structure": "a guess, made by putting other elements into another crystal's structure, and relaxing or resizing it with learned potentials"}, "values": {"band_gap_eV": 6.37, "gap_type": "indirect", "valence_top_at": "zone-boundary point k = (0.5, 0, 0.5)", "conduction_bottom_at": "Γ", "least_direct_gap_eV": 6.46, "least_direct_gap_at": "Γ", "band_gap_with_spin_orbit_eV": 6.37}, "ground_state": {"method": "r²SCAN", "program": "dft", "energy_above_hull_meV_per_atom": 0, "band_gap_eV": 5.07, "magnetic_order": "none"}, "notes_on_the_results": {"notes": ["Spin–orbit coupling doesn't change the gap in r²SCAN on this structure, and so is taken not to change HSE06's."], "on_the_method": {"known_error": "In our tests on 19 crystals other than halides to which it gave over 6 eV, HSE06 missed the measured gap, mostly an edge of absorption, by 0.65 eV on average, and was usually too narrow."}}, "run_times": {"this_property": ["HSE06 single point with band energies (28 atoms, 18 k-points, bands at 8 k-points): 30 s on 16 vCPUs (Intel Xeon).", "r²SCAN+SOC single point with band energies (28 atoms, 36 k-points, with a search for the band edges over many further k-points): 26 s on 16 vCPUs (Intel Xeon).", "Together these used 15 vCPU-minutes.", "Of these, the runs added for a study of the band edges with spin–orbit coupling (methods run: r²SCAN+SOC) used 6.9 vCPU-minutes.", "A calculation may also rest on runs that weren't added for it."]}}